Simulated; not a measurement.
{"material": "amorphous Ga₀.₉Ti₀.₁O₁.₁₃N₀.₂₈ on Ge", "family": "amorphous insulators on silicon, germanium and other cubic channels", "design": {"channel": "Ge", "host": "Ga", "guest": "Ti", "share": 0.1, "nitrogen": 0.2}, "what": "one cell of amorphous Ga₀.₉Ti₀.₁O₁.₁₃N₀.₂₈", "formula": "Ga46Ti5N14O58", "method": "Quenched from the melt with the learned potential PET-MAD, which also gave the vibrations, and relaxed with its cell in r²SCAN (our DFT code). The gap with vibrations is from one snapshot, so its difference from the gap at rest is noisy. A gap is at Γ. It passes over one filled level for every 20 anions, and up to as many empty ones that are spread over fewer than ten atoms. The optical permittivity is from r²SCAN in VASP.", "check_against_measurements": {"summary": "This method failed its check, against internal photoemission from one group on 12 channels and photoemission from seven groups on silicon. Between channels, a change in the insulator's conduction edge over the channel's valence edge was 0.68 eV off (root mean square), where 0.5 was allowed and predicting no change gives 0.70. A change of insulator was 0.69 eV off for electrons, against 0.64, and 0.87 for holes, against 0.92. Without silica, both were about twice as far off as predicting no change. Against internal photoemission, the conduction edges of insulators other than silica lay 0.5 eV too low on silicon, on average, and 0.5 eV too high on germanium. Barriers for holes were 0.7 eV too high on average, and Al₂O₃'s and HfO₂'s on silicon 0.9 to 2.3 eV too high. Nine of the alloy channels weren't compared, SiGe among them. The channel's gap, which the barrier for electrons subtracts, is unchecked, as are the density, the permittivity and the bonds.", "properties": {}}, "caveats": ["By our own rule, a cell is partly crystallised if its cations' strongest Bragg peak is over half a perfect crystal's. Glassy ones have 0.15 to 0.4 of it, and some lie between.", "The hybrid's gaps of these glasses can miss those of real films by about 2 eV either way. Silica's is 9.9 eV against a measured 8.9 (Afanas'ev and Stesmans, 2000)."], "quench_ps": 14.7, "partly_crystallised": false, "density_g_cm3": 4.887, "optical_permittivity_zz": 3.909, "gap_ev": {"r2scan": 2.426, "hse06": 3.383, "dielectric_dependent_pbe0": 4.163, "dielectric_dependent_pbe0_with_vibrations": 3.932}, "cations": {"Ga": {"anions_around": 4.196, "median_bond_angstrom": 1.887}, "Ti": {"anions_around": 5.2, "median_bond_angstrom": 1.972}}, "largest_force_left_ev_angstrom": 0.043, "structure_from_learned_potential": {"lattice_angstrom": [[11.64, 0.0, 0.0], [0.0, 11.64, 0.0], [0.0, 0.0, 11.64]], "sites_fractional": [["Ga", 0.1617, 0.0944, 0.0499], ["Ga", 0.611, 0.9503, 0.1823], ["O", 0.5524, 0.3718, 0.7858], ["Ga", 0.8683, 0.224, 0.4473], ["N", 0.2155, 0.4631, 0.2866], ["O", 0.7666, 0.0067, 0.1441], ["O", 0.5877, 0.031, 0.7945], ["Ga", 0.915, 0.8268, 0.9189], ["Ga", 0.7161, 0.735, 0.8006], ["O", 0.7997, 0.5095, 0.1359], ["Ga", 0.3274, 0.7409, 0.4147], ["O", 0.5767, 0.8117, 0.2535], ["Ga", 0.6631, 0.9881, 0.9306], ["N", 0.1994, 0.1662, 0.9098], ["N", 0.3952, 0.1573, 0.7044], ["N", 0.9703, 0.6119, 0.5495], ["Ga", 0.7189, 0.296, 0.5957], ["Ga", 0.486, 0.9283, 0.7362], ["N", 0.5444, 0.7775, 0.7641], ["Ga", 0.9032, 0.9645, 0.4762], ["O", 0.8055, 0.0652, 0.9137], ["O", 0.6022, 0.4276, 0.0018], ["O", 0.6084, 0.2254, 0.178], ["O", 0.2624, 0.063, 0.47], ["Ti", 0.3703, 0.4826, 0.2673], ["Ga", 0.6775, 0.4619, 0.8405], ["O", 0.9778, 0.5404, 0.0105], ["O", 0.7852, 0.7331, 0.1439], ["Ga", 0.9312, 0.6781, 0.4077], ["O", 0.3705, 0.1049, 0.2249], ["O", 0.7579, 0.855, 0.8991], ["Ga", 0.9154, 0.9372, 0.1543], ["Ga", 0.1389, 0.3334, 0.2345], ["Ti", 0.9192, 0.653, 0.1268], ["O", 0.859, 0.2032, 0.2891], ["Ga", 0.1261, 0.6527, 0.5696], ["O", 0.7407, 0.9277, 0.4697], ["O", 0.0181, 0.0693, 0.1234], ["Ga", 0.3192, 0.9642, 0.2247], ["Ga", 0.4709, 0.7148, 0.6303], ["O", 0.4072, 0.6175, 0.3445], ["O", 0.4266, 0.7542, 0.0305], ["O", 0.9217, 0.9554, 0.647], ["Ga", 0.2795, 0.0773, 0.8042], ["O", 0.6267, 0.1979, 0.9309], ["Ga", 0.1428, 0.6075, 0.2758], ["O", 0.1769, 0.6903, 0.4143], ["Ga", 0.4312, 0.4231, 0.8733], ["O", 0.253, 0.6075, 0.6371], ["O", 0.369, 0.7976, 0.5504], ["N", 0.985, 0.6345, 0.2655], ["O", 0.9551, 0.8176, 0.4806], ["Ti", 0.8004, 0.208, 0.8799], ["Ga", 0.6195, 0.5314, 0.5841], ["O", 0.9781, 0.1081, 0.4752], ["Ga", 0.0023, 0.2957, 0.6828], ["O", 0.3915, 0.5753, 0.8927], ["O", 0.9462, 0.185, 0.7871], ["O", 0.5868, 0.6018, 0.1913], ["Ga", 0.9984, 0.1171, 0.2765], ["Ga", 0.4933, 0.1744, 0.2873], ["Ga", 0.2851, 0.2737, 0.6688], ["O", 0.7838, 0.7607, 0.6562], ["Ga", 0.6891, 0.7012, 0.2631], ["O", 0.7446, 0.5148, 0.6886], ["Ga", 0.6273, 0.0429, 0.4699], ["Ga", 0.3417, 0.4892, 0.648], ["O", 0.1634, 0.0077, 0.7145], ["O", 0.1995, 0.2414, 0.1225], ["O", 0.7306, 0.1609, 0.5018], ["O", 0.9433, 0.9694, 0.3078], ["N", 0.6251, 0.3934, 0.5101], ["O", 0.7106, 0.2281, 0.737], ["O", 0.8208, 0.2538, 0.047], ["N", 0.8813, 0.333, 0.567], ["O", 0.377, 0.5565, 0.1264], ["N", 0.3439, 0.9256, 0.8308], ["O", 0.3505, 0.8213, 0.2761], ["O", 0.0984, 0.7713, 0.6799], ["O", 0.4076, 0.3131, 0.9876], ["Ti", 0.2691, 0.5999, 0.0067], ["Ga", 0.4859, 0.3357, 0.4668], ["O", 0.9944, 0.4527, 0.7384], ["Ga", 0.6646, 0.56, 0.0607], ["Ga", 0.9436, 0.7896, 0.6432], ["Ga", 0.9353, 0.5363, 0.858], ["O", 0.7703, 0.686, 0.3949], ["O", 0.8972, 0.6886, 0.8313], ["Ga", 0.8936, 0.4906, 0.6117], ["Ga", 0.7596, 0.1673, 0.1686], ["O", 0.1941, 0.7377, 0.9211], ["O", 0.3073, 0.3929, 0.7734], ["O", 0.5933, 0.6823, 0.5275], ["O", 0.8252, 0.4132, 0.8956], ["O", 0.5152, 0.9799, 0.5746], ["O", 0.2118, 0.4611, 0.9869], ["O", 0.491, 0.1742, 0.4552], ["O", 0.1901, 0.6793, 0.1364], ["O", 0.3532, 0.3678, 0.5461], ["Ga", 0.3928, 0.0815, 0.5514], ["Ga", 0.5542, 0.193, 0.7827], ["O", 0.0312, 0.9187, 0.8628], ["N", 0.9796, 0.8125, 0.0709], ["Ga", 0.4544, 0.7078, 0.1911], ["N", 0.6539, 0.6178, 0.9048], ["Ga", 0.7158, 0.7793, 0.5153], ["O", 0.5941, 0.0452, 0.3115], ["Ga", 0.2451, 0.3024, 0.9824], ["Ga", 0.181, 0.8522, 0.793], ["Ga", 0.1451, 0.8139, 0.0563], ["Ga", 0.5027, 0.6892, 0.8975], ["N", 0.2439, 0.9468, 0.0801], ["N", 0.1385, 0.2522, 0.6165], ["O", 0.1072, 0.2141, 0.3375], ["O", 0.4463, 0.3437, 0.3079], ["O", 0.9968, 0.3657, 0.169], ["Ga", 0.0095, 0.0362, 0.7513], ["N", 0.5432, 0.9707, 0.0386], ["Ga", 0.5564, 0.2833, 0.041], ["O", 0.4819, 0.5583, 0.6655], ["Ga", 0.1396, 0.1578, 0.4898], ["Ga", 0.3965, 0.9151, 0.9892], ["Ti", 0.8923, 0.4032, 0.0694]]}, "structure_after_r2scan": {"lattice_angstrom": [[11.469, -0.034, -0.113], [-0.034, 11.72, -0.038], [-0.113, -0.038, 11.554]], "sites_fractional": [["Ga", 0.1499, 0.09, 0.0422], ["Ga", 0.6119, 0.9545, 0.1874], ["O", 0.5505, 0.3714, 0.7869], ["Ga", 0.8728, 0.2159, 0.4484], ["N", 0.2164, 0.4593, 0.2868], ["O", 0.7656, 0.0071, 0.148], ["O", 0.5854, 0.0295, 0.7986], ["Ga", 0.9225, 0.824, 0.9163], ["Ga", 0.7024, 0.7402, 0.7962], ["O", 0.7937, 0.5255, 0.134], ["Ga", 0.3293, 0.7567, 0.4079], ["O", 0.5826, 0.8186, 0.2643], ["Ga", 0.6638, 0.9829, 0.9331], ["N", 0.1899, 0.1629, 0.904], ["N", 0.3946, 0.1582, 0.7036], ["N", 0.9843, 0.6048, 0.5536], ["Ga", 0.7192, 0.2956, 0.5924], ["Ga", 0.4825, 0.9284, 0.7332], ["N", 0.5347, 0.7778, 0.7631], ["Ga", 0.9063, 0.955, 0.4846], ["O", 0.8041, 0.0652, 0.9187], ["O", 0.581, 0.4287, 0.0064], ["O", 0.6138, 0.2262, 0.1805], ["O", 0.2629, 0.0587, 0.4627], ["Ti", 0.3716, 0.4852, 0.2582], ["Ga", 0.6777, 0.4673, 0.8253], ["O", 0.9756, 0.5474, 0.0134], ["O", 0.8015, 0.7626, 0.1676], ["Ga", 0.9341, 0.6707, 0.4128], ["O", 0.3694, 0.1221, 0.217], ["O", 0.7611, 0.8507, 0.8989], ["Ga", 0.905, 0.916, 0.163], ["Ga", 0.1329, 0.3302, 0.2382], ["Ti", 0.9211, 0.658, 0.1312], ["O", 0.864, 0.1953, 0.2894], ["Ga", 0.1419, 0.6567, 0.5707], ["O", 0.7407, 0.922, 0.4677], ["O", 0.0118, 0.0568, 0.1207], ["Ga", 0.3148, 0.9831, 0.2249], ["Ga", 0.4566, 0.7082, 0.6281], ["O", 0.4001, 0.6347, 0.3212], ["O", 0.4245, 0.7537, 0.0341], ["O", 0.9174, 0.9423, 0.656], ["Ga", 0.2758, 0.0789, 0.7993], ["O", 0.6264, 0.202, 0.9316], ["Ga", 0.1482, 0.6047, 0.2769], ["O", 0.1819, 0.6928, 0.4139], ["Ga", 0.438, 0.4215, 0.8895], ["O", 0.2843, 0.6195, 0.6289], ["O", 0.3733, 0.8114, 0.5458], ["N", 0.9884, 0.6318, 0.2687], ["O", 0.9522, 0.808, 0.4886], ["Ti", 0.7986, 0.206, 0.8805], ["Ga", 0.6252, 0.536, 0.5753], ["O", 0.978, 0.0992, 0.4872], ["Ga", 0.0044, 0.2893, 0.6855], ["O", 0.3858, 0.5729, 0.8885], ["O", 0.9433, 0.1808, 0.7873], ["O", 0.5853, 0.6173, 0.1818], ["Ga", 0.0001, 0.1049, 0.2722], ["Ga", 0.4958, 0.1814, 0.2894], ["Ga", 0.2877, 0.2781, 0.6687], ["O", 0.777, 0.7518, 0.6555], ["Ga", 0.6931, 0.7049, 0.2645], ["O", 0.7524, 0.5135, 0.6824], ["Ga", 0.6307, 0.0385, 0.4711], ["Ga", 0.3547, 0.4901, 0.664], ["O", 0.1604, 0.0079, 0.7054], ["O", 0.1777, 0.2416, 0.1163], ["O", 0.73, 0.1599, 0.4998], ["O", 0.9484, 0.9599, 0.3135], ["N", 0.6281, 0.3959, 0.5054], ["O", 0.7086, 0.2269, 0.7346], ["O", 0.8231, 0.2597, 0.0462], ["N", 0.8841, 0.3281, 0.5664], ["O", 0.3728, 0.5279, 0.1099], ["N", 0.3414, 0.9281, 0.8302], ["O", 0.3528, 0.8433, 0.2763], ["O", 0.1076, 0.7692, 0.6798], ["O", 0.4003, 0.3001, 0.9864], ["Ti", 0.2623, 0.5907, 0.003], ["Ga", 0.483, 0.342, 0.4668], ["O", 0.9992, 0.4453, 0.7438], ["Ga", 0.6542, 0.5589, 0.054], ["Ga", 0.9441, 0.7746, 0.653], ["Ga", 0.9394, 0.5379, 0.8566], ["O", 0.7691, 0.6731, 0.4004], ["O", 0.9168, 0.6912, 0.8201], ["Ga", 0.9038, 0.4837, 0.6102], ["Ga", 0.7652, 0.1672, 0.1642], ["O", 0.1966, 0.7346, 0.9214], ["O", 0.3092, 0.3922, 0.7791], ["O", 0.5823, 0.6824, 0.5208], ["O", 0.8211, 0.4222, 0.8966], ["O", 0.5179, 0.986, 0.5752], ["O", 0.1969, 0.4558, 0.9764], ["O", 0.4858, 0.1831, 0.4558], ["O", 0.1989, 0.6754, 0.1386], ["O", 0.3541, 0.3761, 0.5512], ["Ga", 0.3939, 0.0851, 0.5486], ["Ga", 0.5522, 0.1918, 0.7821], ["O", 0.0393, 0.9205, 0.8667], ["N", 0.9859, 0.8069, 0.0692], ["Ga", 0.4575, 0.7279, 0.1949], ["N", 0.6501, 0.6171, 0.8993], ["Ga", 0.7106, 0.7756, 0.5127], ["O", 0.587, 0.0472, 0.3154], ["Ga", 0.2352, 0.2991, 0.9786], ["Ga", 0.1846, 0.8539, 0.7944], ["Ga", 0.1522, 0.8104, 0.0584], ["Ga", 0.4947, 0.6891, 0.8965], ["N", 0.2432, 0.9496, 0.0784], ["N", 0.1402, 0.2503, 0.6152], ["O", 0.1035, 0.2081, 0.3392], ["O", 0.4506, 0.3518, 0.305], ["O", 0.9871, 0.3794, 0.1801], ["Ga", 0.0085, 0.0334, 0.7519], ["N", 0.5434, 0.9684, 0.041], ["Ga", 0.5515, 0.2793, 0.0445], ["O", 0.4981, 0.558, 0.6733], ["Ga", 0.1388, 0.1498, 0.4926], ["Ga", 0.3935, 0.9167, 0.9906], ["Ti", 0.8871, 0.4129, 0.0722]]}, "run_times": ["r²SCAN and HSE06 on the channel's crystal in our DFT code (8 atoms): 44 s on 16 vCPUs (Intel Xeon).", "melt, quench and vibrations of the glass with PET-MAD, 6 runs (123 atoms): 1,016 to 3,246 s each on 4 vCPUs (AMD EPYC, Intel Xeon).", "r²SCAN relaxation of the glass in our DFT code, 6 runs (123 atoms): 162 to 761 s each on 16 vCPUs (AMD EPYC, Intel Xeon).", "levels of the glass in our DFT code, once with HSE06 and twice with dielectric-dependent PBE0, 6 runs (123 atoms): 412 to 1,396 s each on 16 vCPUs (AMD EPYC, Intel Xeon).", "melt and quench of the insulator on the channel with PET-MAD, 10 runs (254 atoms): 1,051 to 1,537 s each on 16 vCPUs (AMD EPYC).", "r²SCAN relaxation of the stack in our DFT code, 10 runs (254 atoms): 310 to 582 s each on 16 vCPUs (AMD EPYC, Intel Xeon)."]}